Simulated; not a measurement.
{"formula": "LaNiO3", "space_group": "R-3c", "property": "optical response and colour of a metal", "method": {"name": "r²SCAN+U (U = 2.4 eV on Ni)", "program": "dft", "known_error": "In our tests on 21 metals, its reflectance near 633 nm missed the measured one by 4 percentage points in the median, but by 19 to 28 in copper, TiN and AuAl₂, and in an earlier test by 38 in VN."}, "notes": ["The spectrum is that of independent particles, without local fields or spin–orbit coupling. The free electrons' damping isn't calculated, but taken as 0.1 eV. The transitions between bands are smeared by 0.1 eV, and their lifetimes, which would smooth peaks and dips, are left out.", "A reflectance is a flat surface's at normal incidence, and the colour is that of its mirror reflection in daylight. They and ε are means over polarisations. The film is free-standing and has that mean ε, and the sunlight is AM1.5G. The sphere is far smaller than the wavelength, and a value for a range is a mean over photon energy. The dip is the lowest clear local minimum from 390 to 750 nm, and its place is only rough.", "These are the figures of the magnetic order that is given, and can change much with that order. The plasma energy and colour can be far off if the moments are false. r²SCAN+U misplaces the f levels of La, so the transitions from or to them are unreliable.", "The lowest plasmon is taken as the first energy at which ε₁ rises through zero with an ε₂ under 2, or under 5 if that zero is sharp. The strongest peak of energy loss can lie far higher. Over 8 eV ε₁ often grazes zero, so the plasmon can be many eV wide, and another zero could have counted. Its energy hasn't been tested against measurement.", "The remaining notes are on the crystal's structure and ground state.", "r²SCAN+U can choose the wrong magnetic order, or give one to a crystal that really has none."], "caution": "The crystal's structure or ground state is in some doubt; see the notes after the results.", "structure": {"cell": {"a": 5.482, "c": 13.121}, "sites": [["La", "6a", 0, 0, 0.25], ["Ni", "6b", 0, 0, 0], ["O", "18e", 0.4462, 0, 0.25]], "relaxed_in": "r²SCAN+U (U = 2.4 eV on Ni)", "starting_structure": "a calculated one from the Materials Project"}, "values": {"unscreened_plasma_energy_of_free_electrons_eV": 2.58, "polarisation_of_plasmon_and_onset": "none, as they are those of the mean ε", "lowest_plasmon_eV": 10.79, "interband_onset_eV": null, "reflectance_percent": {"450 nm": 15, "550 nm": 15, "633 nm": 20, "650 nm": 20}, "permittivity_at_633_nm": {"ε1": 1.4, "ε2": 3.5}, "dip_in_reflectance": {"wavelength_nm": 490, "reflectance_percent": 12}, "interband_ε2": {"0.5 eV": 5.9, "0.75 eV": 5.6, "1 eV": 8.1, "1.25 eV": 8.3, "1.5 eV": 5.4, "2 eV": 3.3, "3 eV": 2.8, "5 eV": 1.2}, "colour_CIELAB": {"L*": 46, "a*": 8, "b*": 3, "C*": 9}, "sunlight_absorbed_by_an_opaque_piece_percent": 70, "daylight_through_a_10_nm_film_percent": 74, "width_of_hyperbolic_range_eV": 0.0, "absorption_of_a_small_sphere_in_water_um2_per_um3": {"400 to 700 nm": 17, "700 to 1350 nm": 17}, "mean_interband_ε2_from_800_to_2500_nm": 6.8}, "ground_state": {"method": "r²SCAN+U", "program": "dft", "energy_above_hull_meV_per_atom": 0, "magnetic_order": "ferromagnetic"}, "notes_on_the_results": {"notes": ["The mean ε₁ first rises through zero at 0.93 eV, but with an ε₂ of 8.0 that is too damped to count as a plasmon. The lowest zero that is sharp, or has little loss, is the plasmon at 10.79 eV.", "Up to 8 eV, the mean ε₂ of the transitions between bands has local peaks of 9.0 at 1.1 eV, 3.1 at 3.5 eV and 6.4 at 6.4 eV. It is already over 1 at 0.3 eV, the lowest energy that is looked at, so no onset is given. But it falls under 1 higher up. Counting only energies below 5 eV, it stays there longest from 4.24 eV, and that stretch ends at 4.58 eV. A clear window, in which it stays under 1 just above the plasmon, is looked for only where the plasmon lies under 5 eV.", "At 633 nm, depending on the polarisation, it reflects 21% across c and 17% along c, a contrast of 3 points by the unrounded values.", "Between 0.5 and 5 eV, a small sphere of it in water absorbs with its most prominent peak at 1.60 eV, where its cross-section for each volume is 25 μm² per μm³ and ε is −0.79 + 4.0i for the polarisation that absorbs most. The sphere's plasmon needs ε₁ near −3.5 and a small ε₂.", "From 0.89 eV to 1.24 eV, ε₁ is negative for one polarisation and positive for another, and that is the widest of several such stretches. But to count as hyperbolic it has to be larger in size than ε₂ in both, and no such range is 0.05 eV wide. Within that stretch it comes nearest at 0.95 eV, where ε is 1.0 + 7.9i across c and −1.1 + 8.9i along c.", "The remaining notes are on the crystal's structure and ground state.", "The crystal's relaxation began in space group P-1 with 10 atoms in the primitive cell, and ended within 0.03 Å of the higher symmetry of space group R-3c.", "The crystal comes out as a metal with its U, which suits insulators: a U favours moments, and an order of charges or orbitals that would open a gap can be missed."]}, "run_times": {"this_property": ["r²SCAN+U single point with independent-particle optics (10 atoms, 9×9×9 k-mesh, 72 empty bands, spin-polarised): 2.9 h on 16 vCPUs (AMD EPYC)."]}}